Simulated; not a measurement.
{"property": "capture of carriers at a defect's level", "host": "monoclinic HfO₂", "formula": "HfO2", "space_group": "P2_1/c", "defect": "C on a site of O next to Ca on a site of Hf", "symbol": "C_O–Ca_Hf", "level": "(+3/+2)", "lies_on": "site 2 of O's 2 kinds (3 Hf at a mean 2.08 Å in the crystal)", "method": "Every value is calculated by DFT, and not measured, in our plane-wave PAW DFT code. Each is under its method's name: the screened hybrid HSE06; DD-r²SCAN, which is r²SCAN with a share of 1/ε∞ = 0.22 of unscreened exact exchange; the middle-range hybrid HISS; or plain r²SCAN, whose gap is too narrow. The cell has 144 sites, on r²SCAN's lattice, with one mean-value k-point and smooth cutoffs centred on 510 eV (HSE06 and HISS) and 540 eV (DD-r²SCAN and r²SCAN). Each charge's start came from a search of many sites, shapes and spins in r²SCAN and HSE06, on an earlier build. HSE06 relaxed those starts. To find two states that a downhill path joins, one charge's structure is then given the other charge and relaxed. Each method relaxed both states at those spins, and followed each along the line through the minima, with closed shells kept unpolarised. Lower electronic states were searched for at both minima's structures, and not at the other points. The points take a looser SCF tolerance than the default, which moved a test's energy by under 0.2 meV. Where the carrier leaves its orbital on the defect, the difference of the two curves is extended as a straight line. Levels have Kumagai and Oba's correction (Phys. Rev. B 89, 195205), and count from that method's own band edges. The ions beyond the cell are added, as a second vibration that a point charge displaces, to the relaxation energies, Huang–Rhys factors, light, barriers and cross-sections. Cross-sections follow Alkauskas, Yan and Van de Walle (Phys. Rev. B 90, 075202), on each method's anharmonic curves. All take HSE06's electron–phonon coupling with the bands within 26 meV of the edge, uncorrected for the cell's charge, and a point charge's Sommerfeld factor at HSE06's harmonic mean mass. That analysis is by our own code. There is no spin–orbit coupling, dispersion term, vibrational entropy or narrowing of the gap by vibrations.", "lab_check": {"result": "This kind missed most of the marks that were set before it was compared with measurements. Only its levels passed. The figures are HSE06's, mostly for Si, Ge and GaN, and no gate oxide or silicon nitride was checked.", "levels": "Passed in HSE06 and DD-r²SCAN, and missed in the other two. 55 of 57 were found, and missed by 0.13 eV on average (10% of the gap), and by up to 0.67. DD-r²SCAN's missed by 0.13, HISS's by 0.18 and r²SCAN's by 0.28. Differences within a host missed by 0.14 eV, which is 90% of their mean size, though those over 0.2 eV had the right sign in 93% of pairs. The only three in oxides (Ga₂O₃ and ZnO) were all about 0.4 eV too shallow (34 to 71% of their depth). HSE06's gaps of GaN and AlN are 8% too narrow, and the other hybrids' 5 to 16% too wide. Oxides' gaps may be further off.", "relaxation_energies": "Missed. 20 were too large by 0.17 eV on average (53% of the measured mean), as an offset and not a factor, and the other hybrids' were larger still. In GaN about 0.07 eV of that comes from how the measured ones are defined. Changes within a host were good to 28%, and those over 0.1 eV had the right sign in 96% of pairs. Ten phonon energies were 37% too low, largely as they leave out the ions beyond the cell.", "light": "Missed. All 16 energies were too low, by 0.45 eV on average (17%; DD-r²SCAN's missed by 12% and HISS's by 11%) and by up to 1.3 in ZnO, though changes over 0.2 eV within a host all had the right sign. Ten widths in GaN were within 11% on average, but their order was unreliable.", "cross_sections": "Missed badly. 30 of 44 got a value. The 16 that release under three times their relaxation energy were off by a median factor of 10, and by up to 10⁵. The other 14 were off by a median factor of about 6,000, and by up to 10¹⁰ or more, nearly all too low, as were all 7 at attractive centres.", "barriers": "Missed. The cross-sections' own had a value for only 11, which missed by 0.02 eV on average, or as much as their size. Of the 16 classical barriers on the curves, 8 were under 0.1 eV, and the rest were 0.12 to 2.3 eV. So a high barrier or a small cross-section here doesn't show that the real capture is slow."}, "known_error": "A random sample, of 69 levels of 25 defects, was repeated in HSE06 in a cell about twice as large, at one k-point. In gaps over 2 eV the levels moved by 0.3% of the gap on average, the relaxation energies by 1.5% of their mean and the barriers by 5% of theirs. In narrower gaps those were 1.3%, 7% and 27%, the last mostly in a few cases. Cross-sections typically moved under twofold, but at worst by over 10⁵ (in Ge). By the later, fuller set of those repeats, about one in nine distances between the minima, and one in seven Huang–Rhys factors, moved by 10% or more. Searching 26 crossings in all coordinates changed their barriers by about 20% of their mean, and lowered 5 by over 0.1 eV. In a small cell, VASP's HSE06 repeated 172 sums of the two relaxation energies to 0.3% of their mean in the wider gaps, and to 0.5% in the narrower. In one more it ended in another electronic state, and was 55% higher. A barrier that rests on an extended curve is rough. Searching 61 defects again, with three times the random moves, found a lower state at 7 of their 183 stable charges (4%).", "definitions": "Q is the mass-weighted distance along the straight line from the higher charge's minimum (x = 0) to the lower's (x = 1). A charge's relaxation energy is its energy at the other's structure above its own minimum. Its phonon energy is from the cell's curvature along Q about that minimum, and its Huang–Rhys factor counts the phonons in its relaxation. A barrier on the curves is the least classical energy at which the two states meet, with the carrier at its band's edge. Tunnelling or a crossing off the line can make a real activation energy far lower, and a repulsive centre's field adds to it. Marcus's is (released − λ)²/4λ, for the mean relaxation energy λ, where the two are within twofold. A capture is inverted if it releases more than the final charge's relaxation energy. Light's energies are vertical ones, between the level and that band's edge. They're given where they lie in the gap and both charges keep the carrier on the defect, and don't show that it glows. A width is at half height, for a Gaussian. It takes one vibration along the line for all those in the cell, and so is narrower than they would give wherever soft and stiff ones both take part. A cross-section is for direct capture by many phonons alone, into one final structure, and is the coefficient over √(3kT/m), with the density-of-states mass. It leaves out capture through excited or hydrogen-like states, other vibrations, Auger capture and light, so a real one can be far larger. The carrier is taken to be in its band, though many oxides trap holes by themselves. A host's atom between the sites, with an empty site beside it, has sometimes just swung aside by about 1 Å, with its bonds whole. A small v is a vacancy.", "notes_with_values_in_HSE06_unless_they_name_another_method": ["In this host HSE06 traps a hole with no defect, about 0.11 eV from its band's edge. So a defect binds one only by as much as its level is deeper than that.", "Some of these results are doubtful; see the notes after them."], "band_gap_eV": {"HSE06": 5.72, "DD-r²SCAN": 6.58, "HISS": 6.58, "r²SCAN": 4.59}, "level_above_valence_band_eV": {"HSE06": 3.0, "DD-r²SCAN": 3.49, "HISS": 3.62, "r²SCAN": 2.24}, "distance_between_the_minima_u½Å": {"HSE06": 3.16, "DD-r²SCAN": 3.16, "HISS": 3.2, "r²SCAN": 3.07}, "longest_move_of_an_atom_Å": {"HSE06": 0.27, "DD-r²SCAN": 0.28, "HISS": 0.28, "r²SCAN": 0.27}, "part_of_each_relaxation_energy_from_ions_beyond_the_cell_eV": 0.28, "states": [{"charge": 3, "net_spin_μB": 1, "structure_in_HSE06": "One C lies between the sites, with 3 O at 1.34 to 1.37 Å, 2 Hf at 2.57 Å and 1 Ca at 2.59 Å. One Ca lies on a 7-fold site of Hf, with 6 O at 2.22 to 2.34 Å and 1 C at 2.59 Å. A 3-fold site of O is empty, 2.54 Å from the C and 2.19 Å from the Ca. Those two atoms are 2.59 Å apart. Of the host's other atoms, these have drawn apart: Hf–O from 2.05 to 2.68 Å.", "relaxation_energy_eV": {"HSE06": 1.83, "DD-r²SCAN": 1.92, "HISS": 1.99, "r²SCAN": 1.75}, "phonon_energy_meV": {"HSE06": 35, "DD-r²SCAN": 36, "HISS": 36, "r²SCAN": 35}, "Huang_Rhys_factor": {"HSE06": 48.0, "DD-r²SCAN": 49.0, "HISS": 51.0, "r²SCAN": 45.0}}, {"charge": 2, "net_spin_μB": 0, "structure_in_HSE06": "One C lies between the sites, with 3 O at 1.44 Å, 2 Hf at 2.30 to 2.62 Å and 1 Ca at 2.55 Å. One Ca lies on a 7-fold site of Hf, with 6 O at 2.23 to 2.35 Å and 1 C at 2.55 Å. A 3-fold site of O is empty, 2.75 Å from the C and 2.18 Å from the Ca. Those two atoms are 2.55 Å apart.", "relaxation_energy_eV": {"HSE06": 1.78, "DD-r²SCAN": 1.87, "HISS": 1.94, "r²SCAN": 1.67}, "phonon_energy_meV": {"HSE06": 39, "DD-r²SCAN": 40, "HISS": 40, "r²SCAN": 39}, "Huang_Rhys_factor": {"HSE06": 42.0, "DD-r²SCAN": 43.0, "HISS": 44.0, "r²SCAN": 39.0}}], "electron_capture": {"reaction": "C_O–Ca_Hf(+3) + e⁻ → C_O–Ca_Hf(+2)", "centre": "attractive", "energy_released_eV": {"HSE06": 2.72, "DD-r²SCAN": 3.09, "HISS": 2.96, "r²SCAN": 2.35}, "Marcus's_barrier_eV": {"HSE06": 0.11, "DD-r²SCAN": 0.19, "HISS": 0.12, "r²SCAN": 0.06}, "emitted_light_eV": {"HSE06": 0.94, "DD-r²SCAN": 1.22, "HISS": 1.01, "r²SCAN": 0.68}, "its_width_at_0_K_eV": {"HSE06": 0.59, "DD-r²SCAN": 0.61, "HISS": 0.63}, "absorbed_light_that_frees_the_carrier_eV": {"HSE06": 4.55, "DD-r²SCAN": 5.01, "HISS": 4.94, "r²SCAN": 4.1}, "doubts_on_the_cross_section": "With the coupling at C_O–Ca_Hf(+3) instead, HSE06 gives 2.1e-16 cm². An attractive centre often captures much faster through its hydrogen-like states.", "direct_multiphonon_cross_section_at_300_K_cm²": {"HSE06": 4.3e-15, "DD-r²SCAN": 2.8e-16, "HISS": 3.3e-15, "r²SCAN": 2.4e-14}, "its_range_among_the_hybrids_in_decades": 1.2, "in_HSE06": {"coupling_eV_per_u½Å": 0.021, "coupling_taken_at": "C_O–Ca_Hf(+2)", "Sommerfeld_factor_at_300_K": 31.0, "coefficient_at_300_K_cm³_per_s": 4e-08, "cross_section_cm²": {"150 K": 3e-15, "450 K": 6.9e-15}, "its_activation_energy_near_300_K_eV": 0.03}}, "hole_capture": {"reaction": "C_O–Ca_Hf(+2) + h⁺ → C_O–Ca_Hf(+3)", "centre": "repulsive", "energy_released_eV": {"HSE06": 3.0, "DD-r²SCAN": 3.49, "HISS": 3.62, "r²SCAN": 2.24}, "barrier_on_the_curves_eV": {"r²SCAN": 0.04}, "Marcus's_barrier_eV": {"HSE06": 0.2, "DD-r²SCAN": 0.34, "HISS": 0.35, "r²SCAN": 0.04}, "emitted_light_eV": {"HSE06": 1.17, "DD-r²SCAN": 1.57, "HISS": 1.63, "r²SCAN": 0.49}, "its_width_at_0_K_eV": {"HSE06": 0.66, "DD-r²SCAN": 0.68, "HISS": 0.69}, "absorbed_light_that_frees_the_carrier_eV": {"HSE06": 4.78, "DD-r²SCAN": 5.36, "HISS": 5.56, "r²SCAN": 3.9}, "doubts_on_the_cross_section": "The coupling along the line is very weak, as it is where symmetry forbids it, so other vibrations, or a band just past the edge, may carry the capture. A point charge overstates the repulsion of so heavy or weakly screened a carrier.", "direct_multiphonon_cross_section_at_300_K_cm²": {"HSE06": "under 1e-24", "DD-r²SCAN": "under 1e-24", "HISS": "under 1e-24", "r²SCAN": 3.4e-23}, "in_HSE06": {"coupling_eV_per_u½Å": 0.0007, "coupling_taken_at": "C_O–Ca_Hf(+3)", "Sommerfeld_factor_at_300_K": 6.9e-06}}, "agreement_between_methods": {"the_level_lies": {"in the gap's upper half": "HSE06, DD-r²SCAN and HISS", "in the gap's lower half": "r²SCAN"}, "the_lower_barrier_on_the_curves_is": {"neither, within 0.05 eV or both too high": "HSE06", "the electron's": "DD-r²SCAN and HISS", "the hole's": "r²SCAN"}, "the_electron's_capture_is": {"inverted": "HSE06, DD-r²SCAN, HISS and r²SCAN"}, "the_hole's_capture_is": {"inverted": "HSE06, DD-r²SCAN, HISS and r²SCAN"}, "range_of_λ_among_the_hybrids_as_percent_of_its_mean": 8}, "atoms_in_HSE06": {"orbital_that_takes_the_carrier": "By Löwdin's projections at x = 0.5 and one k-point, which can make like atoms differ, it has 47% on C1 (mostly p), 8% on O3 (mostly p), 8% on O1 (mostly p), 7% on Hf3 (mostly d) and 7% on O2 (mostly p), and 2% on the half of the atoms that is furthest from the defect.", "bonds_and_near_distances_that_change_most_Å_from_+3_to_+2": ["Hf3–C1 2.573 → 2.301", "Hf5–O2 2.675 → 2.515", "Hf3–O1 2.426 → 2.279", "Hf1–O2 2.346 → 2.487", "O1–C1 1.341 → 1.439", "Hf4–O3 2.208 → 2.114"], "columns": "atom | place at x = 0, in Å from the defect's middle | move to x = 1, in Å | moments at x = 0 and 1, in μB | Bader charges likewise", "nearest_atoms": ["C1 | 0.43 0.45 -1.42 | -0.20 0.04 -0.18 | 0.46 0.00 | 1.64 1.00", "Ca1 | -1.19 0.28 0.60 | 0.03 0.02 -0.06 | 0.03 0.00 | 1.58 1.58", "O1 | 0.52 1.36 -0.43 | 0.02 0.03 -0.08 | 0.12 0.00 | -1.31 -1.28", "O2 | 0.99 -0.78 -1.25 | -0.12 0.00 -0.15 | 0.11 0.00 | -1.32 -1.30", "O3 | 0.73 0.99 -2.64 | 0.11 0.08 -0.13 | 0.11 0.00 | -1.29 -1.27", "O4 | 2.71 -1.12 1.60 | -0.01 0.00 0.01 | 0.00 0.00 | -1.42 -1.43", "O5 | -2.19 -1.29 1.81 | 0.02 0.01 -0.01 | 0.00 0.00 | -1.39 -1.40", "O6 | -2.69 1.54 1.65 | 0.01 0.00 0.01 | 0.00 0.00 | -1.40 -1.40", "O7 | -1.76 -1.24 -0.93 | -0.01 -0.02 0.01 | 0.02 0.00 | -1.39 -1.38", "O8 | -0.13 1.08 2.40 | 0.01 0.01 -0.02 | 0.00 0.00 | -1.36 -1.36", "Hf1 | 2.05 -2.40 0.07 | -0.01 0.00 0.01 | 0.00 0.00 | 2.74 2.73", "Hf2 | 1.50 0.07 2.86 | 0.00 0.00 0.00 | 0.00 0.00 | 2.74 2.73", "O9 | -2.16 1.51 -1.14 | -0.14 0.03 0.04 | 0.02 0.00 | -1.40 -1.39", "Hf3 | -0.68 2.66 -2.10 | -0.02 -0.12 0.04 | 0.02 0.00 | 2.76 2.71", "Hf4 | 2.67 -0.07 -2.59 | -0.06 0.01 0.02 | 0.01 0.00 | 2.74 2.75", "Hf5 | -0.71 -2.68 -2.06 | 0.03 0.03 0.00 | 0.01 0.00 | 2.76 2.76"]}, "curves_in_HSE06": {"columns": "x | Q in u½Å | the cell's energy in eV above its own minimum, of C_O–Ca_Hf(+3) | of C_O–Ca_Hf(+2). Brackets mark a point that the curve leaves out, as one charge's electrons are changing their state there or before it, and a dash one that wasn't obtained.", "points": ["-1.50 | -4.74 | 2.567 | –", "-1.06 | -3.34 | 1.371 | (4.082)", "-0.67 | -2.11 | 0.579 | 3.236", "-0.31 | -0.97 | 0.129 | 2.319", "0.00 | 0.00 | 0.000 | 1.500", "0.25 | 0.79 | 0.091 | 0.899", "0.50 | 1.58 | 0.375 | 0.421", "0.75 | 2.37 | 0.859 | 0.110", "1.00 | 3.16 | 1.550 | 0.000", "1.28 | 4.06 | 2.584 | 0.153", "1.56 | 4.93 | 3.794 | 0.609", "1.84 | 5.82 | (4.700) | 1.406", "2.14 | 6.75 | – | 2.604"]}, "host_crystal": {"primitive_cell_Å": ["5.1136 0.0000 -0.0068", "0.0000 5.1816 0.0000", "-0.8647 0.0000 5.2237"], "supercell_matrix": [[-1, 2, -1], [1, 2, 1], [2, -1, -1]], "nearest_image_Å": 12.4, "means_over_directions_in_r²SCAN": {"optical_permittivity": 4.55, "static_permittivity": 17.6, "mean_longitudinal_optical_phonon_meV": 83}, "masses_of_one_band_and_valley_in_HSE06": {"electron": {"density_of_states": 1.6, "harmonic_mean": 1.3}, "hole": {"density_of_states": 3.1, "harmonic_mean": 2.7}}}, "notes_on_the_results": {"notes_with_values_in_HSE06_unless_they_name_another_method": ["In C_O–Ca_Hf(+3), C has left its site.", "C_O–Ca_Hf(+3) is never the lowest charge (a negative U), by at least 0.62 eV: +4 and +2 are equal at 2.50 eV from the valence band's edge.", "This C_O–Ca_Hf(+2) lies 1.12 eV above the lowest that was found at that charge, and so is metastable. The level between the two charges' lowest states is at 1.88 eV from the valence band's edge.", "In C_O–Ca_Hf(+2), C has left its site."]}, "run_times": ["HSE06 relaxation and search for lower electronic states in our DFT code, 4 runs (144 atoms): 33 to 58 s each on one H100.", "HSE06 in our DFT code: both charges' relaxations, the points of both curves, and the searches for lower electronic states (144 atoms): 238 s on one H100.", "HSE06 relaxation of the perfect supercell, and band edges in the primitive cell, in our DFT code (144 atoms): 19 s on one H200.", "HSE06 electron–phonon couplings with the band edges in our DFT code (144 atoms): 153 s on one H100.", "DD-r²SCAN in our DFT code: both charges' relaxations, the points of both curves, and the searches for lower electronic states (144 atoms): 286 s on one H100.", "DD-r²SCAN relaxation of the perfect supercell, and band edges in the primitive cell, in our DFT code (144 atoms): 17 s on one H200.", "HISS in our DFT code: both charges' relaxations, the points of both curves, and the searches for lower electronic states (144 atoms): 331 s on one H100.", "HISS relaxation of the perfect supercell, and band edges in the primitive cell, in our DFT code (144 atoms): 49 s on one H200.", "r²SCAN in our DFT code: both charges' relaxations, the points of both curves, and the searches for lower electronic states (144 atoms): 1,318 s on 32 vCPUs (AMD EPYC 9755).", "r²SCAN relaxation of the perfect supercell, and band edges in the primitive cell, in our DFT code (144 atoms): 20 s on 32 vCPUs (AMD EPYC)."]}